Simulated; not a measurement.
{"material": "ZrO2 with Pb on 6.25% of the cation sites and compensating vacancies on 3.12% of the O sites, stress-free", "wanted": "its permittivity, stiffness and piezoelectric constants", "series": ["ZrO2 with 2 X on cation sites and 2 anion vacancies, in a cell of 32 formula units, stress-free: the element X changes", "Fluorite oxides with 2 Pb on cation sites and 2 anion vacancies, in a cell of 32 formula units, stress-free: the host changes", "ZrO2 with n Pb on cation sites and n anion vacancies, in a cell of 32 formula units, stress-free: the number n changes"], "method": "Plane-wave PAW DFT in our DFT code, at 0 K, in a neutral periodic cell of 32 formula units, Zr30Pb2O62, with a smooth cutoff centred at 570 eV (510 in HSE06). Structures were searched with the learned potential PET-MAD, and relaxed on the forces of r²SCAN+rVV10. The cations are in one fixed quasi-random arrangement. Vacancies and guest anions are on the lowest sites that a search of each stress-free phase found. The search for the tetragonal phase leans against forms in which Hf and Zr lose their eighth bond, so such a form can lie lower. The cell's edges are relaxed and its angles held, but for the monoclinic one. Values in r²SCAN, PBEsol, LDA and HSE06 are each relaxed again in that functional, on its own lattice. Gaps are between the last filled and the first empty level on four k-points that include Γ, after a search for lower electronic states. Optical permittivities and Born charges are by perturbation theory, on k-points that our DFT code refines. The ions' harmonic response, the stiffness and the Berry phases are by finite differences on the k-point (¼, ¼, ¼), and in HSE06 on those four points.", "definitions": "Permittivities are relative and at fixed strain, stiffnesses are at fixed field, and piezoelectric constants are the proper ones. All are those of one domain, with no part from moving walls, hopping defects or a change of phase. Axes 1, 2 and 3 are x, y and z, which lie along or near each cell's a, b and c. In the polar phase a is the long axis, and c points along the polarisation as counted from the fluorite structure. The tetragonal phase has a cell like the fluorite's, and its fourfold axis is that of its largest shift, which is usually a. d33f is along c, with the plane across it clamped. A mean is a third of the trace. The effective polar frequency is that at which one vibration with all the Born charges' strength would give the ions' part of the permittivity. The shifts are means along axis 3, for a field or a strain along it, and linearity is tested only there. Coordinations are Hoppe's effective ones.", "known_errors": ["Mean errors of r²SCAN+rVV10 against measurements at room temperature, with marks that were set beforehand: monoclinic and polar fluorites' static permittivity, 17% on 4 values (mark 25%); bulk yttria-stabilised zirconia's static permittivity, 21% on 4 values (mark 20%) and 44% on 1 change with doping, which misses; doped tetragonal and cubic films' static permittivity, 41% on 6 values (mark 25%), which misses; yttria-stabilised zirconia's optical permittivity, 9% on 1 value (mark 10%).", "For HfO2 and its alloys alone, the sizes were off by these amounts: static permittivity −31 to +145% (8 values).", "For ZrO2 and its alloys alone, the sizes were off by these amounts: static permittivity −11 to +27% (6 values); optical permittivity +9% (1 value).", "Laboratories differ by up to about half on these permittivities. Stiffnesses, piezoelectric constants, strained films and uncompensated vacancies weren't checked against measurements.", "Against denser k-meshes, in one or two doped cells, the semilocal permittivities, stiffnesses and e33 moved by 0.2% at most, and the shears' e by under 2%, but the one k-point splits tetragonal HfO2's two equal principal values by up to 6%.", "In 16 polar cells VASP, along our DFT code's patterns of shifts, differed on average by 2.9% in the ions' part of ε33, 3.7% in e33 and 0.6% in C33.", "In 3 doped hafnias, the standard deviation between two or three quasi-random arrangements was 0 to 2% in the monoclinic phase's mean static permittivity, 1 to 5% in the polar one's, 18 to 39% in the tetragonal one's and 7 to 43% in e33.", "In 5 doped zirconias, the standard deviation between two or three quasi-random arrangements was 0 to 1% in the monoclinic phase's mean static permittivity, 1 to 10% in the polar one's, 2 to 7% in the tetragonal one's and 3 to 32% in e33."], "doubts": ["Some of these results are doubtful; see the notes after them."], "phases": {"polar orthorhombic (Pca2₁)": {"mean_static_permittivity": {"r²SCAN+rVV10": 26.0, "r²SCAN": 26.9, "PBEsol": 27.4, "LDA": 25.6, "HSE06": 26.0}, "static_permittivity_11_22_33": {"r²SCAN+rVV10": [23.0, 26.4, 28.7], "r²SCAN": [23.6, 27.5, 29.5], "PBEsol": [24.3, 28.3, 29.5], "LDA": [22.8, 26.4, 27.7], "HSE06": [23.0, 26.6, 28.5]}, "mean_optical_permittivity": {"r²SCAN+rVV10": 5.17, "r²SCAN": 5.13, "PBEsol": 5.65, "LDA": 5.64, "HSE06": 4.77}, "e33_C_per_m2": {"r²SCAN+rVV10": -1.45, "r²SCAN": -1.25, "PBEsol": -1.38, "LDA": -1.64, "HSE06": -1.18}, "e31_C_per_m2": {"r²SCAN+rVV10": -1.68, "r²SCAN": -1.89, "PBEsol": -1.56, "LDA": -1.24, "HSE06": -1.96}, "e32_C_per_m2": {"r²SCAN+rVV10": -2.08, "r²SCAN": -2.02, "PBEsol": -1.95, "LDA": -1.95, "HSE06": -1.93}, "e15_C_per_m2": {"r²SCAN+rVV10": -0.25, "r²SCAN": -0.3, "PBEsol": -0.23, "LDA": -0.14, "HSE06": -0.33}, "e24_C_per_m2": {"r²SCAN+rVV10": 0.65, "r²SCAN": 0.66, "PBEsol": 0.7, "LDA": 0.71, "HSE06": 0.58}, "d33_pm_per_V": {"r²SCAN+rVV10": -2.1, "r²SCAN": -1.2, "PBEsol": -2.1, "LDA": -3.3, "HSE06": -1.1}, "d31_pm_per_V": {"r²SCAN+rVV10": -2.8, "r²SCAN": -4.1, "PBEsol": -2.5, "LDA": -0.8, "HSE06": -4.7}, "d32_pm_per_V": {"r²SCAN+rVV10": -4.6, "r²SCAN": -4.3, "PBEsol": -4.5, "LDA": -4.5, "HSE06": -3.8}, "d15_pm_per_V": {"r²SCAN+rVV10": -3.1, "r²SCAN": -4.1, "PBEsol": -3.1, "LDA": -1.7, "HSE06": -4.6}, "d24_pm_per_V": {"r²SCAN+rVV10": 8.0, "r²SCAN": 8.2, "PBEsol": 9.2, "LDA": 8.7, "HSE06": 7.0}, "d33f_pm_per_V": {"r²SCAN+rVV10": -4.41, "r²SCAN": -3.76, "PBEsol": -4.37, "LDA": -5.08, "HSE06": -3.45}, "C11_C22_C33_GPa": {"r²SCAN+rVV10": [335, 327, 328], "r²SCAN": [315, 329, 330], "PBEsol": [323, 317, 314], "LDA": [357, 330, 323], "HSE06": [311, 343, 340]}, "C23_C13_C12_GPa": {"r²SCAN+rVV10": [109, 95, 121], "r²SCAN": [109, 89, 112], "PBEsol": [106, 95, 120], "LDA": [111, 108, 137], "HSE06": [111, 85, 110]}, "C44_C55_C66_GPa": {"r²SCAN+rVV10": [82, 79, 103], "r²SCAN": [80, 73, 98], "PBEsol": [76, 74, 97], "LDA": [81, 82, 106], "HSE06": [82, 71, 98]}, "Hill_bulk_and_shear_moduli_GPa": {"r²SCAN+rVV10": [182, 96], "r²SCAN": [177, 93], "PBEsol": [177, 90], "LDA": [191, 96], "HSE06": [178, 94]}, "gap_eV": {"r²SCAN+rVV10": 3.19, "r²SCAN": 3.22, "PBEsol": 2.76, "LDA": 2.73, "HSE06": 3.97}, "lattice_constants_A": {"r²SCAN+rVV10": [5.302, 5.05, 5.119], "r²SCAN": [5.319, 5.065, 5.135], "PBEsol": [5.288, 5.043, 5.109], "LDA": [5.243, 5.006, 5.066], "HSE06": [5.303, 5.052, 5.122]}, "what_explains_them_in_r²SCAN+rVV10": {"volume_per_cation_site_A3": 34.27, "density_g_per_cm3": 6.274, "by_element": {"Pb": {"coordination": 5.6, "bond_A": 2.427, "bader_charge_e": 1.36, "mean_born_charge_e": 3.38, "shift_against_O_pm_per_MV_per_cm": 1.0, "shift_against_O_pm_per_percent_of_strain": -2.76}, "Zr": {"coordination": 6.5, "bond_A": 2.14, "bader_charge_e": 2.68, "mean_born_charge_e": 5.38, "shift_against_O_pm_per_MV_per_cm": 0.98, "shift_against_O_pm_per_percent_of_strain": -1.11}, "O": {"coordination": 3.3, "bond_A": 2.143, "bader_charge_e": -1.34, "mean_born_charge_e": -2.71}}, "largest_shear_stress_that_the_held_shape_leaves_GPa": 0.4, "anions'_mean_polar_shift_A": 0.284, "vacancies'_and_guest_anions'_sites": [{"what": "anion vacancy", "bonded_sites": ["Pb", "Zr", "Zr"], "nearest_dopant_A": 2.0, "nearest_vacancy_A": 7.0}, {"what": "anion vacancy", "bonded_sites": ["Pb", "Zr", "Zr"], "nearest_dopant_A": 2.0, "nearest_vacancy_A": 7.0}], "effective_polar_frequency_per_cm": 295, "ions'_part_of_the_permittivity_33": {"linear": 23.6, "between fields of ±1 MV/cm": 23.6}, "with_the_ions_clamped": {"e33_C_per_m2": 0.65, "C33_GPa": 395}, "ions'_part_of_e33_C_per_m2": {"linear": -2.1, "between strains of ±0.5%": -2.1}}}, "tetragonal (P4₂/nmc)": {"mean_static_permittivity": {"r²SCAN+rVV10": 36.8, "r²SCAN": 37.5, "PBEsol": 39.1, "LDA": 40.5, "HSE06": 36.4}, "static_permittivity's_principal_values": {"r²SCAN+rVV10": [32.1, 33.3, 45.0], "r²SCAN": [32.9, 33.5, 46.1], "PBEsol": [34.2, 35.2, 47.8], "LDA": [32.4, 36.6, 52.6], "HSE06": [32.5, 32.6, 44.2]}, "mean_optical_permittivity": {"r²SCAN+rVV10": 5.19, "r²SCAN": 5.16, "PBEsol": 5.67, "LDA": 5.7, "HSE06": 4.8}, "Hill_bulk_and_shear_moduli_GPa": {"r²SCAN+rVV10": [185, 60]}, "gap_eV": {"r²SCAN+rVV10": 3.93, "r²SCAN": 3.97, "PBEsol": 3.5, "LDA": 3.36, "HSE06": 4.79}, "lattice_constants_A": {"r²SCAN+rVV10": [5.159, 5.115, 5.158], "r²SCAN": [5.175, 5.126, 5.175], "PBEsol": [5.145, 5.104, 5.145], "LDA": [5.094, 5.066, 5.093], "HSE06": [5.158, 5.109, 5.158]}, "share_of_Hf_and_Zr_with_eight_bonds_of_those_that_vacancies_allow": {"r²SCAN+rVV10": 0.8, "r²SCAN": 0.71, "PBEsol": 0.71, "LDA": 0.89, "HSE06": 0.71}, "what_explains_them_in_r²SCAN+rVV10": {"volume_per_cation_site_A3": 34.03, "density_g_per_cm3": 6.317, "by_element": {"Pb": {"coordination": 6.0, "bond_A": 2.448, "bader_charge_e": 1.4, "mean_born_charge_e": 3.37, "shift_against_O_pm_per_MV_per_cm": 1.2}, "Zr": {"coordination": 6.7, "bond_A": 2.15, "bader_charge_e": 2.69, "mean_born_charge_e": 5.45, "shift_against_O_pm_per_MV_per_cm": 1.1}, "O": {"coordination": 3.4, "bond_A": 2.159, "bader_charge_e": -1.35, "mean_born_charge_e": -2.75}}, "largest_shear_stress_that_the_held_shape_leaves_GPa": 0.9, "anions'_mean_tetragonal_shift_along_a_b_c_A": [0.15, 0.02, 0.15], "vacancies'_and_guest_anions'_sites": [{"what": "anion vacancy", "bonded_sites": ["Pb", "Zr", "Zr", "Zr"], "nearest_dopant_A": 2.4, "nearest_vacancy_A": 5.1}, {"what": "anion vacancy", "bonded_sites": ["Pb", "Zr", "Zr", "Zr"], "nearest_dopant_A": 2.1, "nearest_vacancy_A": 5.1}], "effective_polar_frequency_per_cm": 241, "ions'_part_of_the_permittivity_33": {"linear": 27.7, "between fields of ±1 MV/cm": 27.9}}}, "monoclinic (P2₁/c)": {"mean_static_permittivity": {"r²SCAN+rVV10": 21.2, "r²SCAN": 21.9, "PBEsol": 22.5, "LDA": 21.2, "HSE06": 21.7}, "static_permittivity's_principal_values": {"r²SCAN+rVV10": [18.0, 21.9, 23.8], "r²SCAN": [18.6, 22.5, 24.7], "PBEsol": [19.0, 22.9, 25.5], "LDA": [17.9, 21.5, 24.3], "HSE06": [18.7, 21.6, 24.7]}, "mean_optical_permittivity": {"r²SCAN+rVV10": 5.02, "r²SCAN": 4.98, "PBEsol": 5.46, "LDA": 5.46, "HSE06": 4.63}, "Hill_bulk_and_shear_moduli_GPa": {"r²SCAN+rVV10": [176, 78]}, "gap_eV": {"r²SCAN+rVV10": 3.26, "r²SCAN": 3.27, "PBEsol": 2.83, "LDA": 2.8, "HSE06": 3.97}, "lattice_constants_A": {"r²SCAN+rVV10": [5.337, 5.136, 5.22], "r²SCAN": [5.363, 5.158, 5.222], "PBEsol": [5.331, 5.133, 5.207], "LDA": [5.277, 5.091, 5.176], "HSE06": [5.35, 5.153, 5.202]}, "what_explains_them_in_r²SCAN+rVV10": {"angles_deg": [90.0, 90.0, 98.5], "volume_per_cation_site_A3": 35.38, "density_g_per_cm3": 6.076, "by_element": {"Pb": {"coordination": 4.4, "bond_A": 2.351, "bader_charge_e": 1.35, "mean_born_charge_e": 3.32, "shift_against_O_pm_per_MV_per_cm": 1.32}, "Zr": {"coordination": 6.5, "bond_A": 2.137, "bader_charge_e": 2.67, "mean_born_charge_e": 5.32, "shift_against_O_pm_per_MV_per_cm": 0.61}, "O": {"coordination": 3.3, "bond_A": 2.141, "bader_charge_e": -1.34, "mean_born_charge_e": -2.68}}, "largest_shear_stress_that_the_held_shape_leaves_GPa": 0.4, "vacancies'_and_guest_anions'_sites": [{"what": "anion vacancy", "bonded_sites": ["Pb", "Zr", "Zr"], "nearest_dopant_A": 2.1, "nearest_vacancy_A": 4.8}, {"what": "anion vacancy", "bonded_sites": ["Pb", "Zr", "Zr"], "nearest_dopant_A": 2.0, "nearest_vacancy_A": 4.8}], "effective_polar_frequency_per_cm": 330, "ions'_part_of_the_permittivity_33": {"linear": 16.9, "between fields of ±1 MV/cm": 16.9}}}}, "changes": {"from": "ZrO2, stress-free", "the polar phase's mean static permittivity": {"r²SCAN+rVV10": 1.0, "r²SCAN": 1.1, "PBEsol": 1.0, "LDA": 1.1, "HSE06": 1.2, "methods_agree_on_the_sign": "yes"}, "the polar phase's e33, in C/m²": {"r²SCAN+rVV10": 0.21, "r²SCAN": 0.23, "PBEsol": 0.18, "LDA": 0.14, "HSE06": 0.23, "methods_agree_on_the_sign": "yes"}, "the polar phase's d33 with its plane clamped, in pm/V": {"r²SCAN+rVV10": 0.02, "r²SCAN": 0.14, "PBEsol": -0.08, "LDA": -0.32, "HSE06": 0.11, "methods_agree_on_the_sign": "no"}, "the tetragonal phase's mean static permittivity": {"r²SCAN+rVV10": -11.9, "r²SCAN": -19.3, "PBEsol": -12.4, "LDA": 0.3, "HSE06": -15.9, "methods_agree_on_the_sign": "too close to tell"}, "the monoclinic phase's mean static permittivity": {"r²SCAN+rVV10": 1.4, "r²SCAN": 1.8, "PBEsol": 1.9, "LDA": 1.7, "HSE06": 2.5, "methods_agree_on_the_sign": "yes"}}, "r²SCAN+rVV10_structure_of_the_polar_phase": {"cell_A": [[10.604, 0.0, 0.0], [0.0, 10.101, 0.0], [0.0, 0.0, 10.238]], "fractional_positions": {"Pb": "0.0056 0.0267 0.0033; 0.7502 0.5196 0.7490", "Zr": "0.9819 0.9884 0.5019; 0.0161 0.7571 0.7540; 0.0182 0.7547 0.2475; 0.9853 0.4819 0.9985; 0.9825 0.4928 0.5019; 0.0105 0.2612 0.7459; 0.0106 0.2638 0.2671; 0.7665 0.9825 0.7481; 0.7661 0.9932 0.2502; 0.7456 0.7640 0.0159; 0.7333 0.7617 0.4928; 0.7674 0.4894 0.2511; 0.7317 0.2551 0.9984; 0.7318 0.2571 0.5038; 0.4870 0.9854 0.9961; 0.4822 0.9907 0.4971; 0.5006 0.7605 0.7394; 0.5151 0.7546 0.2474; 0.4901 0.4885 0.0027; 0.4841 0.4859 0.5007; 0.5148 0.2530 0.7487; 0.5169 0.2557 0.2508; 0.2590 0.9883 0.7527; 0.2655 0.9869 0.2516; 0.2368 0.7526 0.0003; 0.2302 0.7560 0.4992; 0.2650 0.4902 0.7468; 0.2657 0.4875 0.2476; 0.2498 0.2601 0.9905; 0.2338 0.2550 0.4991", "O": "0.8566 0.8375 0.8668; 0.8819 0.8471 0.6218; 0.8665 0.8557 0.3735; 0.8847 0.8499 0.1279; 0.9528 0.5848 0.8236; 0.8171 0.5912 0.5404; 0.9381 0.5825 0.3111; 0.8169 0.5829 0.0633; 0.8766 0.3337 0.8838; 0.8797 0.3583 0.6262; 0.8661 0.3524 0.3794; 0.8868 0.3488 0.1310; 0.9333 0.0806 0.7896; 0.8103 0.0825 0.5612; 0.9347 0.0881 0.3152; 0.8019 0.0890 0.0736; 0.6143 0.8628 0.8743; 0.6288 0.8904 0.6246; 0.6125 0.8915 0.3733; 0.6347 0.8938 0.1259; 0.5701 0.6545 0.5725; 0.6853 0.6617 0.3096; 0.5732 0.6558 0.0662; 0.6051 0.3735 0.8831; 0.6243 0.3852 0.6226; 0.6174 0.3938 0.3750; 0.6365 0.3898 0.1274; 0.6762 0.1421 0.8244; 0.5645 0.1537 0.5703; 0.6811 0.1583 0.3226; 0.5565 0.1537 0.0737; 0.3639 0.8541 0.8723; 0.3778 0.8569 0.6221; 0.3649 0.8507 0.3734; 0.3906 0.8546 0.1211; 0.4503 0.5874 0.8196; 0.3218 0.5922 0.5729; 0.4339 0.5851 0.3167; 0.3193 0.5834 0.0697; 0.3670 0.3582 0.8705; 0.3805 0.3516 0.6231; 0.3646 0.3536 0.3730; 0.3873 0.3524 0.1230; 0.4265 0.0884 0.8235; 0.3128 0.0884 0.5713; 0.4306 0.0892 0.3218; 0.3025 0.0841 0.0674; 0.1186 0.8849 0.8766; 0.1307 0.8943 0.6252; 0.1142 0.8904 0.3773; 0.1476 0.8731 0.1348; 0.1938 0.6591 0.8169; 0.0686 0.6568 0.5727; 0.1853 0.6524 0.3250; 0.0747 0.6428 0.0751; 0.1227 0.3912 0.8755; 0.1340 0.3918 0.6255; 0.1171 0.3954 0.3765; 0.1336 0.3595 0.1234; 0.1763 0.1546 0.8255; 0.0620 0.1635 0.5588; 0.1797 0.1556 0.3151"}}, "notes_on_the_results": {"doubts": ["In r²SCAN, PBEsol and HSE06 the tetragonal cell has distorted with the cell's own period, and only 71% of the Hf and Zr that could have eight bonds keep them. That can halve its permittivity. The other methods are in a less distorted form."]}, "run_times": ["one phase's search with PET-MAD, and its r²SCAN+rVV10 relaxations in our DFT code, 6 runs (94 atoms): 692 to 4,844 s each on 8 vCPUs (AMD EPYC).", "r²SCAN+rVV10 relaxations and responses to fields and strains, for 3 phases, in our DFT code (94 atoms): 3,560 s on 16 vCPUs (AMD EPYC).", "the phases relaxed again in r²SCAN, in our DFT code, with steps from PET-MAD (94 atoms): 263 s on 8 vCPUs (AMD EPYC).", "r²SCAN relaxations and responses to fields and strains, for 3 phases, in our DFT code (94 atoms): 2,234 s on 16 vCPUs (AMD EPYC).", "the phases relaxed again in PBEsol, in our DFT code, with steps from PET-MAD (94 atoms): 132 s on 8 vCPUs (AMD EPYC).", "PBEsol relaxations and responses to fields and strains, for 3 phases, in our DFT code (94 atoms): 1,175 s on 16 vCPUs (AMD EPYC).", "the phases relaxed again in LDA, in our DFT code, with steps from PET-MAD (94 atoms): 167 s on 8 vCPUs (AMD EPYC).", "LDA relaxations and responses to fields and strains, for 3 phases, in our DFT code (94 atoms): 1,199 s on 16 vCPUs (Intel Xeon).", "HSE06 relaxations and responses to fields and strains, for 3 phases, in our DFT code (94 atoms): 397 s on one H200."]}